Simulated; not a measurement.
{"formula": "Nb2OF8", "space_group": "P2/c", "property": "spin–orbit splittings at the band edges", "method": {"name": "r²SCAN with spin–orbit coupling", "program": "dft", "known_error": "In our tests on 11 semiconductors with no atom heavier than tellurium, r²SCAN's split-off energies were typically 5% under the measured ones (in Carrier and Wei, arXiv:cond-mat/0403409), while its gaps are usually too narrow, and its spin splittings have had only one test against measurement (Sakano et al., arXiv:1205.3005)."}, "notes": ["The bands, and so the gap, were made self-consistent with spin–orbit coupling, with no atom moved.", "The crystal has an inversion, which with time reversal keeps every level twofold, so no band's spins are split.", "Coordinates of k are in the reciprocal axes of the conventional cell.", "The remaining notes are on the crystal's structure and ground state.", "In a wide-gap oxide of Ti, V, Nb, Ta, Mo or W, the gap in r²SCAN+rVV10 is typically 0 to 15% below the measured edge of absorption, by our tests."], "caution": "The crystal's structure or ground state is in some doubt; see the notes after the results.", "structure": {"cell": {"a": 8.514, "b": 4.965, "c": 15.336, "beta": 105.94}, "sites": [["Nb", "4g", 0.036, 0.0937, 0.1538], ["Nb", "4g", 0.422, 0.2376, 0.6197], ["O", "4g", 0.2048, 0.06, 0.6277], ["F", "2e", 0, 0.8149, 0.25], ["F", "2f", 0.5, 0.9249, 0.25], ["F", "4g", 0.0197, 0.4261, 0.0987], ["F", "4g", 0.1374, 0.069, 0.9286], ["F", "4g", 0.1485, 0.2335, 0.2775], ["F", "4g", 0.3273, 0.3804, 0.5074], ["F", "4g", 0.3518, 0.5175, 0.682], ["F", "4g", 0.3656, 0.3508, 0.8595], ["F", "4g", 0.4642, 0.105, 0.081]], "relaxed_in": "r²SCAN+rVV10", "starting_structure": "a calculated one from the Materials Project"}, "values": {"r²SCAN_gap_without_the_coupling_eV": 5.13, "r²SCAN_gap_with_the_coupling_eV": 5.13, "valence_top_at": "near k = (0.33, 0.5, −0.17)", "conduction_bottom_at": "zone-boundary point k = (0.5, 0, 0)", "valence_spin_splitting_meV": 0, "valence_spin_splitting_coefficient_α_eV_Å": 0, "conduction_spin_splitting_meV": 0, "conduction_spin_splitting_coefficient_α_eV_Å": 0}, "ground_state": {"method": "r²SCAN+rVV10", "program": "dft", "energy_above_hull_meV_per_atom": 42, "magnetic_order": "none"}, "notes_on_the_results": {"notes": ["Without the coupling, neither edge is a threefold level that lies clear of the other bands, so no split-off energy is given.", "The remaining notes are on the crystal's structure and ground state.", "The crystal's relaxation moved far from the starting structure."]}, "run_times": {"this_property": ["r²SCAN single point (44 atoms, 18 k-points): 27 s on 4 vCPUs (Intel Xeon 6975P-C).", "r²SCAN single point (44 atoms, 64 k-points): 20 s on 16 vCPUs (AMD EPYC).", "r²SCAN single point with band energies, 3 runs (44 atoms, 18 k-points): from 12 s (bands at 11 k-points) to 29 s (bands at 60 k-points) on 16 vCPUs (AMD EPYC), summing to 67 s.", "r²SCAN+SOC single point with band energies (44 atoms, 18 k-points, with a search for the band edges over many further k-points): 51 s on 16 vCPUs (AMD EPYC).", "Together these used 39 vCPU-minutes."]}}